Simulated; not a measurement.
{"formula": "Zn2Ti3O8", "space_group": "P4_332", "property": "Seebeck coefficient against doping and temperature", "of": {"carriers": "holes"}, "method": {"name": "Boltzmann equation at a constant relaxation time, on HSE06's bands with spin–orbit coupling, as our own script fitted them to its levels and r²SCAN's", "program": "The DFT code and BoltzTraP2 26.3.1", "known_error": "In our only tests with gaps over 1 eV in r²SCAN, on three oxides and TiCoSb, whose gaps reach 2.2 eV, it fell short of all 14 measured coefficients, typically by a third. Our checks add no k-points between the lines that a note describes, so a value can occasionally be off by several times what they show, above all where many bands cross near an edge, as in a supercell."}, "notes": ["Each mass is that of one parabolic band with as many holes and the same conductivity or Seebeck coefficient.", "While one sign of carrier conducts, the coefficient depends on how the relaxation time changes with energy, and not on its length. The second set of values has scattering in proportion to the density of states, which in doped crystals missed measurements by more, nearly always falling short, and sometimes had the wrong sign.", "Doping only moves the Fermi level in the static crystal's bands, which is crude at 10²¹ per cm³. Phonon drag and polarons are left out, and whether the crystal can be so doped or so heated isn't calculated.", "The remaining notes are on the crystal's structure and ground state.", "In a wide-gap oxide of Ti, V, Nb, Ta, Mo or W, the gap in r²SCAN is typically 0 to 15% below the measured edge of absorption, by our tests."], "caution": "Some of these results are doubtful; see the notes after them.", "values": {"net_doping_per_cm3": [1e+18, 1e+19, 1e+20, 1e+21], "seebeck_coefficient_microvolt_per_K": {"300 K": [716, 518, 320, 134], "600 K": [794, 596, 398, 204], "900 K": [836, 638, 440, 243]}, "seebeck_coefficient_with_scattering_by_density_of_states_microvolt_per_K": {"300 K": [661, 463, 266, 80], "600 K": [746, 548, 350, 158], "900 K": [799, 600, 402, 208]}, "conductivity_over_relaxation_time_1e18_per_ohm_m_s": {"300 K": [0.0083, 0.083, 0.82, 6.9], "600 K": [0.005, 0.05, 0.5, 4.5], "900 K": [0.0036, 0.036, 0.35, 3.3]}, "fermi_level_below_the_valence_band_top_eV": {"300 K": [-0.16, -0.1, -0.03, 0.04], "600 K": [-0.38, -0.26, -0.14, -0.01], "900 K": [-0.62, -0.44, -0.26, -0.07]}, "conductivity_mass_in_electron_masses": {"300 K": [3.4, 3.4, 3.5, 4.1], "600 K": [5.6, 5.6, 5.7, 6.3], "900 K": [7.9, 7.9, 7.9, 8.5]}, "seebeck_mass_in_electron_masses": {"300 K": [5.6, 5.6, 5.6, 5.2], "600 K": [5.1, 5.1, 5.1, 5.0], "900 K": [4.7, 4.7, 4.7, 4.6]}, "highest_power_factor_over_relaxation_time_1e10_W_per_m_K2_s": {"300 K": 13, "600 K": 19, "900 K": 20}, "doping_at_that_power_factor_per_cm3": {"300 K": 6e+20, "600 K": 1e+21, "900 K": 1e+21}, "seebeck_coefficient_at_that_power_factor_microvolt_per_K": {"300 K": 175, "600 K": 204, "900 K": 243}, "gap_of_these_bands_eV": 4.41}, "structure": {"cell": {"a": 8.375}, "sites": [["Zn", "8c", 0.2565, 0.2565, 0.2565], ["Ti", "12d", 0.125, 0.3628, 0.8872], ["O", "8c", 0.3916, 0.3916, 0.3916], ["O", "24e", 0.1071, 0.1397, 0.3911]], "relaxed_in": "r²SCAN", "starting_structure": "a calculated one from the Open Quantum Materials Database"}, "ground_state": {"method": "r²SCAN", "program": "dft", "energy_above_hull_meV_per_atom": 0, "magnetic_order": "none"}, "notes_on_the_results": {"notes": ["The bands are r²SCAN's, corrected by a fit to HSE06's own levels at 26 k-points. Near the edges the fit misses a point that is left out of it by about 3 meV, on average.", "The bands have a gap of 4.41 eV, against a gap of 3.13 eV in r²SCAN with spin–orbit coupling.", "Within 0.3 eV of their top, the valence bands have maxima at Γ (one valley, shared by 2 bands), at Γ (one valley, 0.03 eV lower), at M (3 valleys, 0.11 eV lower), at M (3 valleys, 0.15 eV lower) and further off at other points. Valleys with a barrier of under 15 meV between them count as one. Where two bands cross, the interpolation can make the crossing look like a valley.", "The sums count the calculated bands' states within 1.2 eV of the band edges, with BoltzTraP2's limit on the Fermi function's argument (fd._FD_XMAX) set to 60. For the second set, our script finds the mean squared velocity at each energy in bins of 0.005 meV, on up to eight randomly shifted k-meshes.", "BoltzTraP2 interpolated the bands from 113 k-points that symmetry leaves distinct, and misses further points near the edges by about 2 meV. The crystal's lattice planes lie up to 8.4 Å apart, so each k-point near a band edge was put on a line of 20 across the zone, at right angles to those planes. As a check, the sums were repeated with lines of half as many, with other random shifts. That changes the given tables of Seebeck coefficients and conductivities by 3% or less, with a coefficient's size taken as at least 86 μV/K and at most 500.", "The highest power factor is sought among the dopings of 10¹⁷ to 10²¹ per cm³ that give the coefficient the carriers' own sign, and leave the Fermi level within 0.5 eV of the gap. At 600 and 900 K it is still rising at one of those limits.", "The remaining notes are on the crystal's structure and ground state.", "Learned potentials relaxed some other structures of this formula and put them higher, and DFT didn't calculate them, so one may still be lower."]}, "run_times": {"this_property": ["r²SCAN+SOC single point with band energies, 5 runs (52 atoms, 3×3×3 k-mesh): from 40 s (bands at 4 k-points) to 3.1 min (bands at 19 k-points) on 16 vCPUs (AMD EPYC), summing to 7.2 min.", "Gaussian-process model of a hybrid's correction to the bands, 3 runs: 1 to 2 s each on 4 vCPUs (Intel Xeon), summing to 5 s.", "HSE06+SOC single point with band energies, 4 runs (52 atoms, 2×2×2 k-mesh, light settings): from 13 min (bands at 4 k-points) to 18 min (bands at 6 k-points) on 8 vCPUs (AMD EPYC), summing to 66 min.", "r²SCAN+SOC single point with band energies, 3 runs (52 atoms, 3×3×3 k-mesh, bands at 32 k-points): 2.6 to 3.7 min each on 16 vCPUs (Intel Xeon), summing to 9.6 min.", "BoltzTraP2, band interpolation and Boltzmann transport, 2 runs (52 atoms, 112 bands): 52 s (48 irreducible k-points) and 61 s (113 irreducible k-points) on 4 vCPUs (AMD EPYC).", "BoltzTraP2, band interpolation and search for valleys (52 atoms, 112 bands, 23 irreducible k-points): 3 s on 4 vCPUs (AMD EPYC).", "Together these used 13 vCPU-hours."]}}